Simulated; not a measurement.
{"formula": "La2Zn4SnGe3", "space_group": "P-4m2", "property": "orbital make-up of the electronic states", "method": {"name": "r²SCAN, with Löwdin's projections of the states", "program": "our DFT code", "known_error": "In our tests on 61 crystals, our DFT code and VASP agreed within 0.05 eV on a centre and 1 point on a share nine times in ten, but another choice of orbitals often changes a share by 10 to 60% of itself, and typically moves a centre by 0.1 eV, or by 0.3 for an early metal's d and 0.7 for a metal's p."}, "notes": ["Our DFT code projects the states on free atoms' orbitals, made orthogonal by Löwdin's method, and our own script averages over energy, so counts and shares are approximate.", "A shell's centre is the mean energy of the middle 80% of its filled states, over all its element's atoms, and its marks are the means around their 10% and 90% points. Its count includes its share of the bonds, so a formally empty shell has one too.", "In our tests against measurement (in arXiv:1505.05245 and arXiv:2007.11150), r²SCAN put the d states of Zn and Cd 1.6 to 3.2 eV too high.", "Energies are from the Fermi level, and states are counted down to −12 eV, or −17 for La 5d, Zn 3d, Sn 5s, Sn 5p, Ge 4s and Ge 4p. A shell may have gaps between its marks, so its centre is a mean and needn't be a level. Weight in a distant band can pull a mark far out, and the centre too.", "Densities of states are of both spins, and are converged to about 5%, except beside narrow peaks and in dips. Those at the Fermi level are averaged over about 0.1 eV, so beside a steep edge they take in its tail.", "The rest of the states lies in shells that aren't named, such as most elements' outer s, or in no orbital, as between the atoms. Most metals' empty p shells aren't projected on, so their neighbours' counts and shares take in part of that weight.", "The d shell of La is wide enough to take in part of the neighbours' states, so its weight in the filled states and at the Fermi level can be too high.", "The f shell of La is empty in the free atom, so its count is mixed in from other states, and its weight in the filled states and at the Fermi level depends much on the projection.", "These states are calculated without spin–orbit coupling, which would split Sn 5p.", "The remaining notes are on the crystal's structure and ground state.", "r²SCAN puts grey tin, the reference for Sn, about 0.1 eV per atom too far below white tin, the metal (against the real difference in Mehl et al., arXiv:2010.07168). So a metal's formation energy can be about 0.1 eV too high for each Sn atom, as our fit to measured intermetallics also finds, with a wide scatter. That changes its energy above the hull only where elemental Sn is a competing phase."], "values": {"filled_shells": {"La 5d": {"electrons_per_atom": 2.2, "centre_eV": -3.29, "lower_mark_eV": -8.7, "upper_mark_eV": -0.8}, "La 4f": {"electrons_per_atom": 0.2, "centre_eV": -1.66, "lower_mark_eV": -5.2, "upper_mark_eV": -0.2}, "Zn 3d": {"electrons_per_atom": 9.9, "centre_eV": -8.23, "lower_mark_eV": -8.5, "upper_mark_eV": -7.9}, "Sn 5s": {"electrons_per_atom": 1.5, "centre_eV": -8.0, "lower_mark_eV": -10.9, "upper_mark_eV": -2.9}, "Sn 5p": {"electrons_per_atom": 3.1, "centre_eV": -3.65, "lower_mark_eV": -8.3, "upper_mark_eV": -1.1}, "Ge 4s": {"electrons_per_atom": 1.6, "centre_eV": -9.13, "lower_mark_eV": -10.9, "upper_mark_eV": -4.0}, "Ge 4p": {"electrons_per_atom": 3.5, "centre_eV": -3.43, "lower_mark_eV": -6.9, "upper_mark_eV": -1.2}}, "states_at_the_fermi_level_per_eV_per_atom": 0.31, "mean_states_per_eV_per_atom_in_ranges_from_the_fermi_level": {"−1.5 to 0 eV": 0.24, "−0.3 to 0 eV": 0.24, "0 to 0.3 eV": 0.38, "0 to 1.5 eV": 1.24}, "shares_at_the_fermi_level_percent": {"La 5d": 34, "Ge 4p": 18, "La 4f": 11, "Sn 5p": 8, "Ge 4s": 4, "Sn 5s": 2, "Zn 3d": 1, "the rest": 24}, "states_at_the_fermi_level_per_eV_per_atom_of_its_element": {"La 5d": 0.52, "La 4f": 0.16, "Zn 3d": 0.008, "Sn 5s": 0.053, "Sn 5p": 0.25, "Ge 4s": 0.04, "Ge 4p": 0.18}}, "structure": {"cell": {"a": 4.536, "c": 10.103}, "sites": [["La", "2g", 0, 0.5, 0.2449], ["Zn", "1a", 0, 0, 0], ["Zn", "1b", 0.5, 0.5, 0], ["Zn", "2g", 0, 0.5, 0.6352], ["Sn", "1c", 0.5, 0.5, 0.5], ["Ge", "1d", 0, 0, 0.5], ["Ge", "2g", 0, 0.5, 0.875]], "relaxed_in": "r²SCAN", "starting_structure": "a calculated one from the Alexandria database"}, "ground_state": {"method": "r²SCAN", "program": "our DFT code", "energy_above_hull_meV_per_atom": 65, "magnetic_order": "none"}, "notes_on_the_results": {"notes": ["Within 1.5 eV of the Fermi level the density of states, per eV and atom and averaged over about 0.1 eV, is highest (5.46) at the upper end of that range. Within 1.5 eV of the Fermi level it is lowest (0.16) at −0.35 eV."]}, "run_times": {"this_property": ["Our DFT code, r²SCAN single point with density of states (10 atoms, 256 k-points, 1,575-point k-mesh for the density of states): 24 s on 16 vCPUs (AMD EPYC)."]}}